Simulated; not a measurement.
{"formula": "Rb3TbY2S6", "space_group": "C2/m", "property": "refractive index and optical absorption", "method": {"name": "r²SCAN+rVV10 by independent particles, moved to HSE06's gap, without excitons, local fields, phonons or spin–orbit coupling", "program": "our DFT code", "known_error": "We have no test with 4f electrons held in the core, and in our tests on 54 other crystals with direct gaps over 1.2 eV, it missed the refractive index measured below the gap by 3% on average."}, "notes": ["The 4f electrons of Tb are held in the core, so every transition from or to them is missing, and the real crystal can absorb light below these onsets.", "The onsets share the error of HSE06's gap. In our tests on six semiconductors with 4f electrons in the core, HSE06's gap was narrower than the measured one, mostly an edge of absorption, by 0.35 eV on average and by up to 0.6.", "Coordinates of k are in the reciprocal axes of the conventional cell.", "The remaining notes are on the crystal's structure and ground state.", "Tb is calculated as trivalent, with its 4f electrons held in the core, so their moment and levels are left out. Its PAW file is pslibrary's, regenerated with an added f projector that was set by agreement with VASP.", "The gap in r²SCAN+rVV10 is usually too narrow, but the 4f levels that are left out, above all Pr's and Tb's, can really lie inside a wide gap, and make the real one narrower still."], "values": {"refractive_index_at_long_wavelengths": 2.14, "electronic_permittivity": 4.58, "refractive_index_at_589_nm": 2.24, "refractive_index_at_589_nm_by_polarisation": {"perpendicular to the ab plane": 2.17, "along a": 2.27, "along b": 2.27}, "birefringence_at_long_wavelengths": 0.082, "birefringence_at_589_nm": 0.102, "abbe_number": 16, "onset_of_direct_absorption_at_1_per_μm_eV": 3.9, "onset_above_band_gap_eV": 0.67, "onset_of_direct_absorption_at_10_per_μm_eV": 3.96, "direct_absorption_at_589_nm_per_μm": 0, "efficiency_of_an_ideal_solar_cell_0.5_μm_thick_by_direct_absorption_percent": 0.1}, "structure": {"cell": {"a": 7.015, "b": 12.151, "c": 7.961, "beta": 107.09}, "sites": [["Rb", "2a", 0, 0, 0], ["Rb", "4g", 0, 0.3334, 0], ["Tb", "2d", 0, 0.5, 0.5], ["Y", "4h", 0, 0.1666, 0.5], ["S", "4i", 0.2307, 0, 0.6943], ["S", "8j", 0.2317, 0.333, 0.6942]], "relaxed_in": "r²SCAN+rVV10", "starting_structure": "a calculated one from the Alexandria database"}, "ground_state": {"method": "r²SCAN+rVV10", "program": "our DFT code", "energy_above_hull_meV_per_atom": 0, "magnetic_order_without_4f_moments": "none"}, "notes_on_the_results": {"notes": ["Every transition is moved up by 0.64 eV, which makes the least direct gap 3.63 eV, as in HSE06. The band gap in HSE06 is 3.23 eV, and without phonons nothing is absorbed between the two.", "The transition across r²SCAN+rVV10's least direct gap, at a point near k = (0.5, 0.39, −0.5), is forbidden or nearly so: its Kane energy 2|p|²/m is under 0.01 eV. The first transition at that point whose mean Kane energy is 1 eV or more lies 0.32 eV higher.", "The polarisations' onsets lie close together: their spread, from where one reaches 1 per μm to where all do, is 0.01 eV.", "Up to 11 eV, the mean ε₂, smoothed by 0.1 eV, has peaks of 6.8 at 4.6 eV, 7.5 at 7.0 eV, 7.0 at 8.1 eV and 3.6 at 9.9 eV."]}, "run_times": {"this_property": ["Our DFT code, HSE06 single point with band energies (12 atoms, 30 k-points, bands at 5 k-points): 2.4 min on 16 vCPUs (Intel Xeon).", "Our DFT code, r²SCAN+rVV10 single point with independent-particle optics (12 atoms, 60 k-points, 30-point k-mesh for the optics, 122 bands, k·p interpolation between the k-points): 2.6 min on 4 vCPUs (Intel Xeon).", "Our DFT code, r²SCAN+rVV10 single point with independent-particle optics (12 atoms, 60 k-points, 1 k-point for the optics, 41 empty bands): 56 s on 4 vCPUs (Intel Xeon).", "Together these used 52 vCPU-minutes."]}}